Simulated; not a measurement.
{"formula": "Mg2Al4Si5O18", "space_group": "Cccm", "property": "point defect", "of": {"defect": "interstitial H"}, "method": {"name": "r²SCAN supercell at one k-point, searched from several starting structures in PBEsol, corrected for its size, and set against HSE06's band edges", "program": "VASP 6.6.1, with our DFT code for the band edges and the permittivity, and pydefect 0.10.1 for the correction", "known_error": "Hydrogen's levels were 0.07 eV from measured ones on average in eight semiconductors, though in wide gaps it came out deep where a shallow state is also seen; formation energies were 0.5 eV off for Schottky and Frenkel pairs, nearly all in halides, and a like calculation of neutral oxygen vacancies was 0.8 eV off."}, "notes": ["Charges from +1 to −1 were calculated, in a supercell of 116 atoms whose images lie 9.7 Å apart. There, at one mean-value k-point, away from Γ, VASP relaxed ten defect structures with PBEsol, and then, with r²SCAN, the best at each charge that the defect held. A relaxation stops, often at its first step in the second functional, once it is predicted to gain under 4 meV more in the first or 8 meV in the second, and that gain is counted. One that runs out of steps may have up to 50 meV left. The size correction (after Kumagai and Oba) uses a static permittivity of 4.4 to 5.0 by axis.", "Only its likeliest places were calculated, so a lower one may have been missed. Only the nearest neighbours are listed, so longer bonds may be left out. HSE06 often makes so wide a gap too narrow, by a few tenths of an eV or, in the widest, by over 2 eV, so levels may lie further from one edge or both than is given, and one just inside the true gap may be missed. The edges' error also passes into the formation energies of charged states, and of those with a shallow or localised carrier.", "The remaining notes are on the crystal's structure and ground state.", "The gap in r²SCAN is typically 20 to 30% too narrow, by our tests."], "caution": "The crystal's structure or ground state is in some doubt; see the notes after the results.", "values": {"host_band_gap_eV": 6.72, "stable_charges": [1, -1], "transition_levels": [{"charges": "+1/-1", "above_valence_band_eV": 4.66, "below_conduction_band_eV": 2.06}], "formation_energy_with_fermi_level_at_valence_band_top_eV": {"+1": -1.9, "0": 2.96, "-1": 7.42}, "formation_energy_with_fermi_level_in_mid_gap_eV": 1.46, "growth_for_these_energies": {"favours_the_defect": "most", "chemical_potentials_from_elements_at_0_K_eV": {"H": -0.71}, "in_equilibrium_with": ["H₂ gas at 1000 K and 1 bar"]}, "capture_of_a_carrier": {"charge_before": -1, "captures": "hole", "zero_phonon_line_eV": 4.45, "relaxation_energy_eV": 2.65, "mean_phonon_energy_meV": null, "huang_rhys_factor": null, "classical_barrier_to_nonradiative_capture_eV": null, "emission_peak_if_radiative_eV": 1.81, "emission_width_at_300_K_eV": 1.02}}, "structure": {"cell": {"a": 9.721, "b": 17.09, "c": 9.37}, "sites": [["Mg", "8h", 0, 0.1624, 0.25], ["Al", "8k", 0.25, 0.25, 0.25], ["Al", "8l", 0.1916, 0.0508, 0], ["Si", "4a", 0, 0, 0.25], ["Si", "8l", 0.0781, 0.3071, 0], ["Si", "8l", 0.2381, 0.6355, 0], ["O", "8l", 0.0797, 0.6648, 0], ["O", "8l", 0.1851, 0.3774, 0], ["O", "8l", 0.2499, 0.5435, 0], ["O", "16m", 0.0836, 0.0625, 0.1511], ["O", "16m", 0.1028, 0.2524, 0.1413], ["O", "16m", 0.189, 0.1737, 0.3584]], "relaxed_in": "r²SCAN", "starting_structure": "a calculated one from the Materials Project"}, "ground_state": {"method": "r²SCAN", "program": "our DFT code", "energy_above_hull_meV_per_atom": 0, "magnetic_order": "none"}, "notes_on_the_results": {"notes": ["Aligned by the mean electrostatic potential, HSE06's valence-band top lies 0.87 eV below r²SCAN's, and its conduction-band bottom 0.23 eV above r²SCAN's, whose gap is 5.63 eV with the supercell's settings. Unless it is said below, a deep level stays put while those edges move, so its depth changes by that edge's shift.", "The level (+1/−1) takes more than one electron at once (negative U), and there the charge 0 lies 0.20 eV higher.", "At a charge of +1, it has 1 O at 0.99 Å. At a charge of −1, it has 1 Si at 1.57 Å.", "At a charge of −1 the defect can capture a hole from the valence-band top, which frees 4.45 eV. The atoms then rearrange, by 5.6 amu^½ Å in mass-weighted distance, and give 2.65 eV to phonons, so the emission peaks at 1.81 eV. Of that relaxation, 0.23 eV is the correction for the cell's size, mostly for the ions' polarisation beyond it. The motion and its forces are only those within the cell. An atom moves by 1.5 Å or more, so that distance is too long if a like site lies nearer. By the forces that set off that motion, the phonons' mean energy is 57 meV, and so the Huang–Rhys factor is 47. That makes the band 0.91 eV wide at half its height in the cold, and 1.02 eV at 300 K. The two states' parabolas cross 0.31 eV up, which is the classical barrier to capture without light. Any error in HSE06's gap passes into these energies. This capture is at the level (0/−1), 4.45 eV above the valence-band top and 2.27 eV below the conduction-band bottom. That isn't among the levels above, since the state at a charge of 0 misses being stable by 0.20 eV where it comes nearest. In that state, with one unpaired electron and 87% of the atoms' spin on one H, it has 4 O at 2.60 to 3.11 Å and 1 Si at 2.95 Å. One pair of parabolas doesn't describe so long a move, so the phonons' energy, the Huang–Rhys factor and the barrier can't be trusted. The hole is taken from its band's edge, though by this method it first traps itself in this crystal, by 0.89 eV, which would lower the zero-phonon line by as much. In our tests in GaN, this method's emission peaks were 0.15 to 0.9 eV too low.", "H₂ is taken as no richer than at 1000 K and 1 bar, and all else is at 0 K. Steam and hydrogen's other gaseous compounds are counted only as solids at 0 K, so in a crystal that hydrogen reduces easily the true formation energy is higher. With the Fermi level less than 1.90 eV above the valence-band top its energy is below zero, so it would form until it had pushed the Fermi level back.", "The remaining notes are on the crystal's structure and ground state.", "Learned potentials relaxed some other structures of this formula and put them higher, and DFT didn't calculate them, so one may still be lower."]}, "run_times": {"this_property": ["Our DFT code, r²SCAN single point (58 atoms, 16 k-points): 33 s on 4 vCPUs (AMD EPYC).", "Our DFT code, HSE06 single point with band energies (58 atoms, 8 k-points, bands at 1 k-point): 2.2 min on 32 vCPUs (AMD EPYC).", "Our DFT code, r²SCAN single point with band energies (58 atoms, 3×3×3 k-mesh, bands at 4 k-points): 15 s on 16 vCPUs (AMD EPYC).", "Our DFT code, r²SCAN DFPT Γ-point phonons, permittivity and Born charges with their ground state (58 atoms, 16 k-points, further k-points of its own for the field's response): 4.8 min on 16 vCPUs (AMD EPYC).", "pydefect, finite-size charge corrections, 11 runs: 2 to 4 s each on 4 vCPUs, summing to 33 s.", "Its runs, timed or not, include those on the perfect crystal, and any on an element, but not those behind its hull of competing phases."]}}